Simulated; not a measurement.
{"formula": "Ag3SnP7", "space_group": "P2_1/m", "property": "relaxed structure and formation energy", "method": {"name": "r²SCAN", "program": "dft", "known_error": "On compounds other than oxides and halides in our tests, it missed measured formation enthalpies by 0.06 eV per atom and volumes by 1.6% on average. Its competing phases and elements may have used any of our builds. Put on one zero, their energies agreed within 0.13 meV per atom in nine of ten, but about one magnetic run in fifty ended in another state."}, "notes": ["A learned potential took the relaxation's first steps, and DFT finished it. No distortion of lower symmetry was looked for, except any that an order of spins or orbitals brings, so the crystal may be unstable against one.", "The values with spin–orbit coupling rest on a further run, with no atom moved. All the others leave it out.", "The hull is built from a list of measured and predicted phases of these elements, in the same method. Most of those were relaxed by a learned potential and then loosely by DFT, which in a few left the potential's cell as it was.", "In our tests the cohesive energies of 22 transition metals missed by 0.4 eV per atom on average, and a compound carries its elements' errors in proportion.", "A label such as Ag1 counts that element's sites, in the structure's order.", "The formation energy is relative to fcc Ag, grey Sn and black P (measured enthalpies usually start from red P or else from white P, which lies higher).", "Our list of phases has no other structure of this formula, so none was compared."], "values": {"formation_energy_eV_per_atom": -0.088, "energy_above_hull_meV_per_atom": 0, "cohesive_energy_eV_per_atom": 3.32, "band_gap_eV": 0.71, "gap_is_direct": false, "least_direct_gap_eV": 0.83, "density_g_per_cm3": 4.95, "volume_Å3_per_atom": 20.08, "magnetic_order": "none", "formation_energy_with_spin_orbit_eV_per_atom": -0.087, "band_gap_with_spin_orbit_eV": 0.71, "least_direct_gap_with_spin_orbit_eV": 0.83, "dimensions_of_bonding": 3, "is_polar": false, "nearest_neighbours_Å": {"P–P": 2.19, "Ag–P": 2.49, "Sn–P": 2.62}, "neighbours": {"Ag1": "3 P at 2.52 Å, 1 Sn at 2.84 Å and 2 Ag at 2.93 Å", "Ag2": "3 P (1 at 2.49, 1 at 2.51 and 1 at 2.58 Å), 1 Sn at 2.86 Å and 1 Ag at 2.93 Å [AgP₃, with angles of 105, 107 and 110°]", "Sn": "3 P (2 at 2.62 and 1 at 2.65 Å) and 3 Ag (1 at 2.84 and 2 at 2.86 Å)", "P1 and P3": "2 P at 2.19 to 2.20 Å (100 to 117° apart), 1 Ag at 2.49 to 2.52 Å and 1 Sn at 2.62 to 2.65 Å", "P2": "3 P at 2.20 Å and 1 Ag at 2.58 Å", "P4": "2 P at 2.19 and 2.20 Å (102° apart) and 2 Ag at 2.51 and 2.52 Å"}, "lowest_mixture_of_other_formulas": [{"formula": "Ag4SnP10", "space_group": "R3m", "share_of_atoms": 0.955, "formation_energy_eV_per_atom": -0.075, "structure_is_by_analogy": true}, {"formula": "Sn", "share_of_atoms": 0.027}, {"formula": "Ag", "share_of_atoms": 0.018}], "energy_above_that_mixture_meV_per_atom": -17}, "measured": ["Measured at an unlisted temperature: a = 6.360 Å, b = 11.071 Å, c = 6.518 Å and β = 108.17° (Shatruk et al., Angewandte Chemie International Edition, 2000; COD 1510031). The relaxed volume is 1.3% larger. In the measured cell, the relaxed fractional coordinates put every atom within 0.03 Å of its measured place.", "Measured: volume 19.82 Å³/atom (diffraction)."], "structure": {"cell": {"a": 6.387, "b": 11.139, "c": 6.539, "beta": 108.28}, "sites": [["Ag", "2e", 0.0745, 0.25, 0.3252], ["Ag", "4f", 0.3084, 0.6033, 0.684], ["Sn", "2e", 0.6922, 0.25, 0.9569], ["P", "2e", 0.2695, 0.25, 0.7257], ["P", "4f", 0.1664, 0.081, 0.8412], ["P", "4f", 0.1958, 0.5901, 0.2833], ["P", "4f", 0.2788, 0.0888, 0.195]], "relaxed_in": "r²SCAN", "before_relaxation": {"source": "a measured one from the Crystallography Open Database", "space_group": "P2_1/m", "cell": {"a": 6.36, "b": 11.071, "c": 6.518, "beta": 108.17}, "sites": [["Ag", "2e", 0.0738, 0.25, 0.3265], ["Ag", "4f", 0.3086, 0.6041, 0.683], ["Sn", "2e", 0.6928, 0.25, 0.957], ["P", "2e", 0.2733, 0.25, 0.7269], ["P", "4f", 0.1665, 0.0806, 0.8418], ["P", "4f", 0.1961, 0.5914, 0.2818], ["P", "4f", 0.2783, 0.0889, 0.1959]]}}, "notes_on_the_results": {"notes": ["Through its 3 P, Ag1 shares corners with 2 Ag (Ag–P–Ag 117°) and 1 Sn. Through its 3 P, Ag2 shares corners with 1 Ag (Ag–P–Ag 117°) and 1 Sn. Through its 3 P, Sn shares corners with 3 Ag.", "The relaxed crystal is itself among the listed phases, one from the Materials Project, and the Materials Project or the COD lists a sample in its space group.", "No moments survive from a start with parallel spins.", "The band gap is indirect, from a point near k = (0.53, 0, −0.38) to a point near k = (0.2, 0, 0.42). At their nearest, the two edges' k-points lie 0.27 Å⁻¹ apart. The least direct gap lies at a point near k = (0.29, 0, 0.38). Here k is in the reciprocal axes of the conventional cell.", "At its size, the gap in r²SCAN is typically 20 to 40% too narrow, by our tests, and can be under half the real one."]}, "run_times": {"relaxation_and_ground_state": ["r²SCAN single point, 2 runs (22 atoms): 17 s (18 k-points, spin-polarised) and 18 s (32 k-points) on 4 vCPUs (AMD EPYC).", "r²SCAN single point, 2 runs (22 atoms, 96 k-points): 10 to 12 s each on 16 vCPUs (AMD EPYC).", "r²SCAN relaxation (22 atoms, 48 k-points, 6 steps): 17 s on 16 vCPUs (AMD EPYC).", "r²SCAN single point with band energies, 3 runs (22 atoms, 48 k-points): from 17 s (bands at 64 k-points) to 19 s (bands at 124 k-points) on 16 vCPUs (AMD EPYC), summing to 54 s.", "r²SCAN+SOC single point with band energies (22 atoms, 32 k-points, bands at 16 k-points): 33 s on 16 vCPUs (AMD EPYC).", "Together these used 36 vCPU-minutes."]}}